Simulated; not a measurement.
{"material": "amorphous Sb₂₂Ge₂₀Se₃₁Te₂₇", "nominal_atomic_percent": {"Ge": 20.0, "Sb": 22.0, "Se": 31.0, "Te": 27.0}, "how_its_cells_were_made": "A learned potential (a NEP) cooled 6 melts of about 100 atoms (starting temperature 1200 K) at 0.7 K/ps, under 0.3 GPa, and another, PET-MAD, annealed them. VASP, in r²SCAN+rVV10 without spin, then relaxed each glass's atoms and volume at 0 K. The melts were cooled under a load, which was chosen to bring six trial glasses near their measured densities. So fast a quench leaves more disorder than a real glass has, and the composition may really crystallise or unmix.", "cell": "Number 3 of 6. One cell's values scatter about the glass's.", "atoms_in_the_cell": {"Ge": 20, "Sb": 22, "Se": 31, "Te": 27}, "structure": {"method": "A learned potential's quench, last relaxed in r²SCAN+rVV10 by our DFT code.", "cubic_cell_side_angstrom": 14.701, "positions_angstrom": {"Ge": [[14.41, 4.14, 2.19], [11.09, 1.92, 11.92], [8.11, 4.18, 5.15], [14.01, 8.5, 9.61], [13.57, 7.31, 3.13], [11.52, 9.26, 4.56], [6.23, 12.32, 9.28], [0.32, 5.64, 0.25], [6.01, 5.72, 10.69], [3.42, 14.24, 1.28], [2.79, 7.86, 10.22], [11.05, 12.66, 14.66], [6.41, 6.19, 3.02], [4.34, 7.52, 6.46], [7.74, 0.96, 13.52], [1.3, 12.74, 1.34], [5.95, 7.95, 14.47], [12.18, 9.85, 12.44], [11.44, 5.3, 10.1], [10.01, 1.06, 5.9]], "Sb": [[6.93, 1.53, 3.13], [11.47, 3.98, 4.2], [3.48, 3.21, 2.15], [0.63, 2.35, 5.65], [9.55, 8.99, 0.49], [7.25, 9.13, 7.75], [0.31, 11.95, 9.44], [4.58, 11.44, 5.81], [3.31, 0.18, 8.4], [12.44, 11.01, 1.66], [8.11, 10.39, 11.94], [0.63, 0.96, 11.59], [10.52, 6.54, 6.85], [3.25, 3.97, 8.85], [4.7, 10.29, 8.49], [3.9, 12.79, 12.72], [1.8, 9.66, 14.16], [10.5, 1.16, 1.37], [2.89, 7.6, 3.05], [14.62, 4.86, 12.36], [7.24, 2.29, 9.77], [12.93, 0.84, 8.12]], "Se": [[10.65, 11.86, 12.43], [10.61, 11.2, 3.51], [12.2, 9.95, 9.96], [0.6, 8.06, 11.56], [13.88, 9.32, 4.47], [3.93, 10.22, 12.68], [14.56, 2.53, 13.53], [5.28, 8.37, 2.26], [9.42, 3.19, 6.88], [10.66, 9.14, 6.75], [8.39, 14.57, 4.68], [12.0, 1.43, 4.62], [0.73, 9.7, 8.12], [12.08, 3.93, 1.68], [7.26, 10.17, 0.01], [5.05, 12.79, 0.42], [6.03, 3.07, 5.06], [11.11, 7.27, 3.32], [6.29, 13.0, 11.61], [8.16, 6.5, 5.58], [11.03, 3.03, 9.59], [9.05, 3.68, 3.04], [9.34, 2.7, 14.4], [9.59, 6.6, 9.29], [2.99, 9.32, 5.35], [2.87, 12.56, 9.79], [9.0, 0.53, 11.39], [10.57, 14.33, 7.67], [2.22, 10.62, 1.89], [3.98, 5.82, 4.58], [3.12, 2.57, 6.37]], "Te": [[0.68, 1.75, 2.85], [11.86, 5.44, 12.66], [6.08, 4.82, 8.25], [6.2, 8.31, 10.93], [7.11, 10.44, 5.22], [8.67, 11.33, 9.03], [2.15, 6.51, 7.79], [4.18, 0.37, 3.63], [4.53, 1.58, 10.64], [0.47, 2.84, 9.58], [12.5, 0.09, 14.31], [3.52, 5.46, 11.55], [5.99, 14.26, 7.52], [6.01, 4.17, 1.16], [2.9, 5.75, 0.6], [13.76, 7.93, 0.53], [8.19, 6.53, 0.72], [12.75, 14.51, 10.79], [13.5, 6.08, 8.66], [8.7, 13.61, 0.66], [0.35, 12.07, 13.63], [9.93, 8.21, 12.45], [14.66, 5.14, 4.62], [3.47, 1.65, 14.49], [13.92, 13.1, 2.86], [7.62, 4.11, 11.92], [0.02, 13.51, 7.13]]}}, "density": {"method": "The volume that VASP's r²SCAN+rVV10 gave after the learned potential's quench.", "known_error": "It was about 4% under the measured density in 32 chalcogenide glasses and films.", "g_per_cm3": 5.24}, "thermal_conductivity": {"method": "Calculated by the harmonic theory of Allen and Feldman, in r²SCAN+rVV10 without spin, by our plane-wave PAW DFT code. That relaxed the cell's atoms again at its volume, to 0.003 eV/Å, and found its force constants by perturbation theory, at 300 eV and Γ. They were interpolated to 4×4×4 wavevectors, with the long-ranged forces of the Born charges. A mode's diffusivity sums its couplings to the others by the heat flux, and we gave that sum's delta function a Gaussian's standard deviation of 0.33 meV, which is four spacings of the lower half of the modes. The modes have Bose–Einstein statistics, and the structure is frozen at every temperature. Anharmonicity, the long free paths of sound waves, any electrons' heat and a film's interfaces are left out.", "known_error": "It usually reads low, and it failed its check on changes. For about 35 chalcogenide glasses and films at room temperature, it gave a median of about 0.75 of the measured value, and 0.6 to 1.15 for eight in ten. Most bulk selenides read about 0.7, as did Ge₂Sb₂Te₅, the best-measured film, while one laboratory's films and two Te-rich glasses mostly read high. It followed the changes among bulk Ge–Ga–Se glasses, but among like tellurides it did worse than assuming none. Other temperatures are unchecked, and many such glasses soften or crystallise below 600 K.", "at_300_k_w_per_m_k": 0.144, "along_x_y_and_z_at_300_k_w_per_m_k": [0.146, 0.15, 0.135], "by_temperature_w_per_m_k": {"100 K": 0.133, "150 K": 0.139, "200 K": 0.142, "250 K": 0.143, "300 K": 0.144, "400 K": 0.144, "500 K": 0.145, "600 K": 0.145}}, "dielectric_response": {"method": "Perturbation theory in r²SCAN+rVV10 by our DFT code, on one shifted k-point, with the ions' part from the harmonic modes at Γ. One soft mode can dominate that part in a cell.", "known_error": "These weren't checked against measurements, and defect levels in a quenched cell's gap can inflate them. In 99 chalcogenide cells the electronic constant was a median 6% above that of a method in VASP, and the static one 9%. In this cell, the program warned that the k-points may be too few for this response.", "electronic_dielectric_constant": 12.4, "static_dielectric_constant": 26.6, "mean_born_charges_e": {"Ge": 2.2, "Sb": 2.91, "Se": -2.12, "Te": -1.57}}, "run_times": ["r²SCAN+rVV10 relaxation, perturbation theory with a field and Allen–Feldman sums in our DFT code (100 atoms): 1,319 s on 16 vCPUs (AMD EPYC)."]}